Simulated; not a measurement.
{"formula": "Cd2Sn2AsP3", "space_group": "C2", "property": "point defect", "of": {"defect": "Sn vacancy"}, "method": {"name": "r²SCAN+rVV10 supercell at one k-point, searched from several starting structures in PBEsol, corrected for its size, and set against HSE06's band edges", "program": "VASP 6.6.1, with our DFT code for the band edges and the permittivity, and pydefect 0.10.1 for the correction"}, "notes": ["Charges from +2 to −4 were calculated, in a supercell of 48 atoms whose images lie 11.1 Å apart. There, at one mean-value k-point, away from Γ, VASP relaxed 50 defect structures with PBEsol, and then, with r²SCAN+rVV10, the best at each charge that the defect held. A relaxation stops, often at its first step in the second functional, once it is predicted to gain under 4 meV more in the first or 8 meV in the second, and that gain is counted. One that runs out of steps may have up to 50 meV left. The size correction (after Kumagai and Oba) uses a static permittivity of 13.9 to 14.3 by axis."], "caution": "Some of these results are doubtful; see the notes after them.", "values": {"host_band_gap_eV": 0.97, "stable_charges": [2, 0], "transition_levels": [{"charges": "+2/0", "above_valence_band_eV": 0.05, "below_conduction_band_eV": 0.92}], "formation_energy_with_fermi_level_at_valence_band_top_eV": {"+2": 1.53, "+1": 1.8, "0": 1.63, "-1": 3.15, "-2": 4.32}, "formation_energy_with_fermi_level_in_mid_gap_eV": 1.63, "growth_for_these_energies": {"favours_the_defect": "most", "chemical_potentials_from_elements_at_0_K_eV": {"Sn": -0.12}, "in_equilibrium_with": ["solid CdSnP₂ from the Materials Project", "solid CdP₂ from the Materials Project"]}, "opposite_growth": {"chemical_potentials_from_elements_at_0_K_eV": {"Sn": 0.0}, "in_equilibrium_with": ["elemental Sn"], "adds_to_formation_energy_eV": 0.12}, "capture_of_a_carrier": {"charge_before": 2, "captures": "electron", "zero_phonon_line_eV": 0.7, "relaxation_energy_eV": 0.48, "mean_phonon_energy_meV": null, "huang_rhys_factor": null, "classical_barrier_to_nonradiative_capture_eV": null, "emission_peak_if_radiative_eV": null, "emission_width_at_300_K_eV": null}}, "structure": {"cell": {"a": 13.079, "b": 5.939, "c": 5.977, "beta": 116.97}, "sites": [["Cd", "4c", 0.1297, 0, 0.8697], ["Sn", "4c", 0.1256, 0.511, 0.3785], ["As", "2a", 0, 0.2561, 0], ["P", "2b", 0, 0.751, 0.5], ["P", "4c", 0.2505, 0.2596, 0.7409]], "relaxed_in": "r²SCAN+rVV10", "starting_structure": "a calculated one from the Open Quantum Materials Database"}, "ground_state": {"method": "r²SCAN+rVV10", "program": "our DFT code", "energy_above_hull_meV_per_atom": 2, "magnetic_order": "none"}, "notes_on_the_results": {"notes": ["Aligned by the mean electrostatic potential, HSE06's valence-band top lies 0.22 eV below r²SCAN+rVV10's, and its conduction-band bottom 0.16 eV above r²SCAN+rVV10's, whose gap is 0.59 eV with the supercell's settings. These values leave out spin–orbit coupling, which narrows the ground state's gap by 0.02 eV. Unless it is said below, a deep level stays put while those edges move, so its depth changes by that edge's shift.", "The level (+2/0) takes more than one electron at once (negative U), and there the charge +1 lies 0.22 eV higher.", "At a charge of 0, one As atom nearby moves 2.4 Å, into the empty site, and then has 3 P at 2.38 Å. At a charge of +2, one P atom nearby moves 2.4 Å, into the empty site, and then has 2 P at 2.23 Å and 1 As at 2.36 Å.", "At a charge of −2 it or the atoms near it can rearrange, but the best such structure that was found misses being stable by 0.76 eV where it comes nearest: one As atom nearby moves 1.9 Å towards the site, and then has 2 P at 2.37 to 2.42 Å and 1 Cd at 2.83 Å.", "These energies put the crystal 2 meV per atom above its competing phases of other formulas, which is within the functional's error, so it is taken as level with them, which narrows the chemical potentials' range or fixes them.", "At a charge of +2 the defect can capture an electron from the conduction-band bottom, which frees 0.70 eV. The atoms then rearrange, by 24.7 amu^½ Å in mass-weighted distance, and give 0.48 eV to phonons, so the emission peaks at 0.22 eV. An atom moves by 1.5 Å or more, so that distance is too long if a like site lies nearer. By the forces that set off that motion, the phonons' mean energy is 16 meV, and so the Huang–Rhys factor is 30. That makes the band 0.20 eV wide at half its height in the cold, and 0.38 eV at 300 K. The two states' parabolas cross 0.03 eV up, which is the classical barrier to capture without light. Any error in HSE06's gap passes into these energies. This capture is at the level (+2/+1), 0.27 eV above the valence-band top and 0.70 eV below the conduction-band bottom. That isn't among the levels above, since the state at a charge of +1 misses being stable by 0.22 eV where it comes nearest. In that state, with one unpaired electron and 35% of the atoms' spin on one Sn, one As atom nearby moves 2.4 Å, into the empty site, and then has 3 P at 2.37 Å. One pair of parabolas doesn't describe so long a move, so the phonons' energy, the Huang–Rhys factor and the barrier can't be trusted. By these energies so much of what the capture frees goes to phonons that it would hardly give light, so its peak and width are only for information. In our tests in GaN, this method's emission peaks were 0.15 to 0.9 eV too low.", "At a charge of −2 or above, the vacancy's holes can bond the anions around it in many ways. So further starting structures brought those anions together, or moved one towards the empty site. The most promising new structures, if any, were also relaxed in r²SCAN+rVV10, and count where it finds them clearly lower. A still lower one isn't ruled out. That near the valence-band top, and at so high a charge, (+2/0) may not lie in the gap at all, given the error of the correction for the cell's size.", "With the Fermi level at the valence-band top, the formation energy is 6.11 eV at a charge of −3 and 7.36 eV at −4. By these runs those charges are never stable, and in a larger cell the defect may not keep them.", "The level (+2/0) lies inside r²SCAN's own valence band, and would leave the gap if it moved with that edge to HSE06's. At a charge of 0 it has in effect become As on Sn's site beside a vacancy of As. At a charge of +2 it has in effect become P on Sn's site beside a vacancy of P. No barrier to that change was calculated, so a plain vacancy may persist, with other levels. Only the nearest neighbours are listed, so longer bonds may be left out.", "The remaining notes are on the crystal's structure and ground state.", "At its size, the gap in r²SCAN+rVV10 is typically 20 to 40% too narrow, by our tests, and can be under half the real one."], "on_the_method": {"known_error": "This sort of defect wasn't checked systematically, but donors' levels deeper than 0.1 eV were 0.4 eV from measured ones on average, and anion vacancies' 0.6 eV; formation energies were 0.5 eV off for Schottky and Frenkel pairs, nearly all in halides, and a like calculation of neutral oxygen vacancies was 0.8 eV off."}}, "run_times": {"this_property": ["Our DFT code, r²SCAN single point, 2 runs (8 atoms): 12 s (48 k-points) and 27 s (200 k-points) on 4 vCPUs.", "Our DFT code, r²SCAN single point with band energies, 2 runs (8 atoms, 128 k-points): 17 s (bands at 5 k-points) and 34 s (bands at 194 k-points) on 4 vCPUs (Intel Xeon 6975P-C).", "Our DFT code, HSE06 single point (8 atoms, 75 k-points): 68 s on 16 vCPUs (AMD EPYC).", "Our DFT code, r²SCAN single point with band energies (8 atoms, 5×5×5 k-mesh, bands at 4 k-points): 10 s on 4 vCPUs (Intel Xeon 6975P-C).", "Our DFT code, r²SCAN DFPT Γ-point phonons, permittivity and Born charges with their ground state (8 atoms, 200 k-points, further k-points of its own for the field's response): 20 min on 4 vCPUs (Intel Xeon Platinum 8259CL).", "pydefect, finite-size charge corrections, 46 runs: 2 to 5 s each on 4 vCPUs, summing to 2.0 min.", "Its runs, timed or not, include those on the perfect crystal, and any on an element, but not those behind its hull of competing phases."]}}